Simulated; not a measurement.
{"formula": "Ti4AuZn3", "space_group": "Pmma", "property": "plasma frequency and Fermi velocity", "method": {"name": "r²SCAN", "program": "The DFT code and BoltzTraP2 26.3.1", "known_error": "In our tests on 28 metals, its plasma frequencies missed the measured ones by 13% in the median and were mostly too high, most of all in the magnets Fe and FeSn, at 1.7 and 2.6 times the measured."}, "notes": ["BoltzTraP2 interpolated the bands from 940 irreducible k-points. The sums over the Fermi surface are at 300 K, without spin–orbit coupling. The plasma frequency is Drude's, unscreened. All electrons are taken to have one mean free path λ, which isn't calculated. Correlations that make electrons heavier are left out.", "These are the figures of the magnetic order that is given, and can change much with that order.", "The remaining notes are on the crystal's structure and ground state.", "r²SCAN can give a metal moments that are too large, or that the real one lacks, and can choose the wrong order."], "values": {"plasma_frequency_eV": 2.88, "rms_fermi_velocity_1e5_m_per_s": 3.23, "resistivity_times_mean_free_path_1e-16_ohm_m2": 20.5, "lowest_plasma_frequency_eV": 2.34, "highest_plasma_frequency_eV": 3.31, "resistivity_times_mean_free_path_along_best_axis_1e-16_ohm_m2": 16.5, "resistivity_times_mean_free_path_along_worst_axis_1e-16_ohm_m2": 29.9, "spin_polarisation_of_current_percent": -13}, "structure": {"cell": {"a": 9.1, "b": 5.756, "c": 4.823}, "sites": [["Ti", "4g", 0, 0.2556, 0], ["Ti", "4k", 0.25, 0.2558, 0.3397], ["Au", "2c", 0, 0, 0.5], ["Zn", "2d", 0, 0.5, 0.5], ["Zn", "2e", 0.25, 0, 0.8388], ["Zn", "2f", 0.25, 0.5, 0.8374]], "relaxed_in": "r²SCAN", "starting_structure": "a calculated one from the Alexandria database"}, "ground_state": {"method": "r²SCAN", "program": "dft", "energy_above_hull_meV_per_atom": 36, "magnetic_order": "ferromagnetic"}, "notes_on_the_results": {"notes": ["The plasma frequency is 3.31 eV along b, 2.91 along a and 2.34 along c, with a root mean square of 2.88.", "The resistivity times λ is 16.5 × 10⁻¹⁶ Ω m² along b, 19.0 along a and 29.9 along c, with a harmonic mean of 20.5.", "The mean plasma frequency is 1.90 eV for the majority spin and 2.16 eV for the minority spin, which add in squares. In these sums the two spins have 0.25 and 0.23 states per eV and atom, with root-mean-square velocities of 2.94 and 3.52 × 10⁵ m/s. With one relaxation time, the current's spin polarisation is 13%, in favour of the minority spin."]}, "run_times": {"this_property": ["r²SCAN single point with band energies, 8 runs (16 atoms, 384 k-points, spin-polarised): from 26 s (bands at 66 k-points) to 2.8 min (bands at 470 k-points) on 16 vCPUs (Intel Xeon), summing to 14 min.", "BoltzTraP2, band interpolation and Boltzmann transport, 4 runs (16 atoms): from 3 s (20 bands, 66 irreducible k-points) to 9 s (20 bands, 940 irreducible k-points) on 4 vCPUs (AMD EPYC), summing to 22 s.", "Together these used 3.7 vCPU-hours."]}}